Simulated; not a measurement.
{"formula": "BaGe4O9", "space_group": "P321", "property": "elastic stiffness", "method": {"name": "r²SCAN, from the stresses under strains of about 1% with the atoms relaxed, at 0 K", "program": "dft", "known_error": "In our tests of r²SCAN on semiconductors and insulators without moments, the bulk modulus was typically 6% from the measured one (167 crystals), and the shear modulus 4%, mostly too high (57)."}, "notes": ["The constants are the independent ones, in Voigt's notation, with x along a and y in the plane of a and b.", "The first three moduli are a polycrystal's, as Hill's means of Reuss's and Voigt's bounds, and they give the sound speeds and the Debye temperature. The hydrostatic bulk modulus is a single crystal's, in the limit of zero pressure. The minimum conductivity is Cahill's estimate of what vibrations alone would carry in the same solid fully disordered, at high temperature, and isn't the crystal's.", "An elastically stable crystal can still have unstable vibrations.", "The remaining notes are on the crystal's structure and ground state.", "The gap in r²SCAN is typically 20 to 30% too narrow, by our tests."], "values": {"bulk_modulus_GPa": 99.0, "shear_modulus_GPa": 49.1, "young_modulus_GPa": 126, "poisson_ratio": 0.29, "elastically_stable": true, "elastic_constants_GPa": {"C11": 156, "C12": 68.7, "C13": 64.9, "C33": 183, "C44": 52.4, "C14": 3.7}, "density_g_per_cm3": 5.1, "hydrostatic_bulk_modulus_GPa": 98.9, "bulk_modulus_bounds_GPa": [98.9, 99.2], "shear_modulus_bounds_GPa": [48.7, 49.5], "universal_anisotropy_index": 0.08, "bulk_over_shear_modulus": 2.02, "young_moduli_along_x_y_z_GPa": [117, 117, 145], "linear_compressibilities_along_x_y_z_per_TPa": [3.61, 3.61, 2.91], "longitudinal_sound_speed_km_per_s": 5.68, "transverse_sound_speed_km_per_s": 3.1, "mean_sound_speed_km_per_s": 3.46, "debye_temperature_K": 435, "minimum_lattice_thermal_conductivity_W_per_m_K": 1.2}, "measured": ["Measured on BaGe4O9 (hexagonal): density 5.09 g/cm³."], "structure": {"cell": {"a": 11.649, "c": 4.755}, "sites": [["Ba", "3e", 0.332, 0, 0], ["Ge", "1a", 0, 0, 0], ["Ge", "2d", "1/3", "2/3", 0.1011], ["Ge", "3f", 0.821, 0, 0.5], ["Ge", "6g", 0.1498, 0.6625, 0.5916], ["O", "3f", 0.5179, 0, 0.5], ["O", "6g", 0.0636, 0.1519, 0.2352], ["O", "6g", 0.1115, 0.7868, 0.6916], ["O", "6g", 0.182, 0.5885, 0.8753], ["O", "6g", 0.2501, 0.5137, 0.3256]], "relaxed_in": "r²SCAN", "starting_structure": "a calculated one from the Materials Project"}, "ground_state": {"method": "r²SCAN", "program": "dft", "energy_above_hull_meV_per_atom": 0, "magnetic_order": "none"}, "notes_on_the_results": {"notes": ["The remaining notes are on the crystal's structure and ground state.", "The crystal's relaxation began in space group P3 with 42 atoms in the primitive cell, and ended within 0.03 Å of the higher symmetry of space group P321."]}, "run_times": {"this_property": ["r²SCAN relaxation in a fixed cell for the elastic constants, 5 runs (42 atoms, 45 k-points): from 74 s (1 step) to 1.9 min (6 steps) on 16 vCPUs, summing to 7.6 min."]}}